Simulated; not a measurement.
{"material": "amorphous SiO₂/largely crystalline HfO₂ with an oxide layer of 75% Mg and 25% W", "family": "dipole layers between amorphous silica and largely crystalline hafnia", "design": {"dopant": "Mg", "codopant": "W", "share": 25}, "added_cations_1e14_per_cm2": {"Mg": 5.44, "W": 1.81}, "method": "Learned potentials made this structure. NEP89 quenched the two films, and PET-MAD relaxed them, and then, with every mass set to 25 u, melted the middle of the stack at 5000 K, held it at 3200 K for 4.5 ps, cooled it to 1400 K in 9 ps and then to 100 K, and relaxed it. r²SCAN at 500 eV (PAW, Γ point, dipole correction) then relaxed it for up to 12 steps, towards 0.12 eV/Å. Atoms tagged 0 stayed where the potentials put them, and those tagged 2 moved as one body. The undoped stacks' and crystalline oxides' values were calculated beforehand in the DFT code, with the same PAW files. A threshold shift is the vacuum step of a blank, which is the same stack with a layer of HfO₂, less this stack's.", "check_against_measurements": "This method missed its check: for six elements, differences between mean shifts were 0.32 V off, where 0.25 was allowed and predicting no change gives 0.44. That supports a large change's direction, and not its size. The other quantities are unchecked. No measured shift was compared for W.", "limits": "There is no silicon channel, gate metal or fixed charge, and the layer was put at the interface by hand. The potentials have no explicit long-range electrostatics. PET-MAD's energies favour large dipoles more than r²SCAN's do, so it probably exaggerates differences between layers. The slab's free faces can set its gap. The melt's height is fixed by an assumed volume for each oxide, which the added thickness mostly repeats.", "note": "This is one small glass. Its step scatters from glass to glass by 0.6 to 1.2 V, depending on the layer, so only the mean of many is a prediction. A state's shares are as the DFT code divides it among the atoms, and another division would give other shares.", "zero_of_the_shifts": "The blank only adds HfO₂ to HfO₂, which should shift nothing, yet its vacuum step lies 0.26 ± 0.05 V from that of the stack with no layer, for an unknown cause. So the zero of these shifts is unsure by about that much, and those from the blank were mostly more negative than the measured ones. This layer's mean shift is negative from the blank and positive from the stack with no layer, so the calculation doesn't show which way it moves a threshold.", "threshold_shift_of_all_cells_V": {"mean": -0.252, "standard_error": 0.067, "cells": 127, "mean_from_the_stack_with_no_layer": 0.016}, "r2SCAN": {"vacuum_step_hafnia_less_silica_eV": -1.31, "slab_gap_eV": 3.683, "highest_filled_state_shares": {"O": 0.96, "Si": 0.01, "Hf": 0.01, "Mg": 0.02, "W": 0.01}, "lowest_empty_state_shares": {"O": 0.38, "Si": 0.01, "Hf": 0.08, "Mg": 0.01, "W": 0.52}, "threshold_shift_V": 0.334, "largest_force_left_eV_per_angstrom": 0.096, "dopants": {"Mg": {"effective_coordination_number": 4.33, "oxygen_bond_angstrom": 2.011, "share_of_its_oxygens_on_Si": 0.43, "share_of_its_oxygens_on_Hf": 0.48}, "W": {"effective_coordination_number": 5.02, "oxygen_bond_angstrom": 1.87, "share_of_its_oxygens_on_Si": 0.36, "share_of_its_oxygens_on_Hf": 0.27}}, "Si_O_Si_bridges": 41, "oxygens_on_one_Si": 14, "O_O_bonds": 0}, "structure_from_the_learned_potentials": {"cell_angstrom": [10.5, 10.5, 29.0], "elements": "O O O O O O Si O Si Si Si O O O O O Si Si Si O O O O O O Si Si Si O O O Si O O O O Si O O O O Si O O O O Si Si O O Si Si O O Si O O O O O Si Si Si Si O O O Si O O O Si O O Hf O O Hf O Hf O O O Hf O Hf O O O O Hf O Hf Hf Hf Hf O O O O O O Hf O O O Hf O Hf O O O O Hf O O Hf Hf O O O Hf O O Hf O Hf O O O Hf Hf O O O Hf Hf O O O O Hf O O O O O O O Mg W Mg O O Mg Mg O W O Mg Mg O O O", "tags": "10111001101101000101001001100010000101111001000010001111001111100101010121112212222122111221211121121122211112112222121221122112211122122111222111111111111111111111", "positions_angstrom": [[8.104, 2.596, 10.178], [5.072, 6.774, 6.786], [6.009, 4.059, 9.503], [7.494, 4.459, 11.712], [0.775, 8.208, 12.165], [7.881, 7.636, 6.448], [1.552, 8.604, 6.791], [0.799, 9.299, 16.032], [4.646, 4.913, 9.804], [4.148, 9.952, 6.623], [7.388, 9.761, 11.545], [5.304, 6.298, 10.391], [2.979, 3.093, 6.693], [3.592, 2.093, 12.975], [3.766, 5.393, 8.515], [9.77, 1.144, 8.88], [4.413, 2.364, 6.924], [1.41, 0.331, 16.047], [8.202, 1.289, 9.284], [3.821, 3.916, 10.867], [1.189, 4.68, 8.275], [5.832, 3.13, 6.616], [0.173, 10.466, 13.115], [2.469, 7.542, 7.655], [9.342, 5.638, 5.727], [1.63, 6.935, 11.558], [3.733, 0.648, 13.82], [9.357, 4.074, 6.174], [6.7, 7.83, 8.64], [0.802, 9.751, 7.654], [1.188, 6.659, 10.04], [0.252, 5.694, 9.136], [4.373, 0.968, 6.076], [9.897, 6.681, 8.135], [2.63, 5.498, 6.192], [7.978, 6.717, 10.623], [3.447, 0.871, 9.077], [10.335, 3.501, 13.673], [0.574, 10.017, 10.345], [5.822, 2.425, 11.566], [9.349, 5.79, 12.79], [7.42, 2.819, 6.896], [1.883, 1.278, 8.894], [2.553, 0.612, 14.968], [0.444, 3.66, 6.086], [4.423, 2.023, 8.513], [1.805, 4.212, 6.818], [0.62, 0.262, 8.894], [6.265, 8.565, 11.168], [3.784, 10.035, 8.216], [9.432, 7.019, 6.595], [6.34, 7.835, 7.062], [3.653, 9.866, 12.931], [9.786, 4.956, 10.226], [6.562, 7.288, 10.159], [3.192, 7.176, 11.735], [8.34, 2.939, 5.488], [7.462, 1.465, 7.829], [9.463, 10.386, 17.91], [3.748, 1.056, 10.651], [4.199, 2.385, 11.5], [8.714, 5.465, 11.36], [5.558, 6.699, 15.256], [3.541, 6.37, 7.241], [8.438, 3.956, 7.572], [7.466, 0.135, 10.153], [2.795, 9.296, 5.918], [6.835, 3.376, 10.746], [5.598, 9.187, 6.498], [8.894, 9.18, 11.65], [0.24, 7.899, 6.052], [10.459, 9.585, 11.786], [8.026, 3.368, 21.494], [7.02, 6.18, 15.512], [2.336, 6.859, 19.471], [1.056, 6.737, 17.584], [8.026, 10.369, 21.494], [4.188, 1.614, 21.991], [9.279, 1.569, 19.88], [1.522, 6.863, 23.086], [8.07, 1.616, 23.451], [0.054, 6.865, 21.692], [0.054, 3.365, 21.694], [7.93, 7.028, 19.332], [2.817, 5.114, 23.462], [1.523, 3.363, 23.087], [3.894, 8.576, 19.867], [3.976, 1.65, 19.832], [0.224, 1.416, 15.948], [8.07, 5.116, 23.449], [6.777, 3.363, 23.081], [6.326, 3.613, 18.252], [9.44, 5.114, 21.978], [2.483, 3.374, 19.379], [4.968, 4.98, 17.975], [8.077, 10.439, 19.421], [0.376, 1.614, 23.507], [1.157, 3.467, 17.797], [1.27, 5.15, 19.598], [5.63, 1.613, 23.512], [6.844, 10.295, 12.939], [4.344, 10.336, 18.013], [1.523, 10.363, 23.087], [0.376, 5.115, 23.508], [2.776, 6.867, 21.505], [6.83, 8.902, 18.959], [10.241, 4.918, 17.948], [8.957, 5.281, 19.624], [5.328, 1.737, 18.107], [0.052, 10.363, 21.695], [1.798, 0.453, 17.612], [3.833, 3.237, 17.809], [5.301, 10.364, 21.699], [6.777, 6.862, 23.08], [2.817, 1.617, 23.463], [5.63, 8.612, 23.512], [2.499, 6.449, 16.128], [9.44, 1.614, 21.979], [1.414, 1.643, 19.672], [2.775, 3.368, 21.504], [8.027, 6.867, 21.494], [5.092, 8.429, 18.092], [9.947, 4.938, 15.892], [2.818, 8.616, 23.46], [4.189, 8.613, 21.989], [9.255, 8.587, 19.831], [10.469, 8.626, 17.854], [5.63, 5.113, 23.512], [8.069, 8.615, 23.448], [6.134, 6.517, 18.629], [2.764, 10.47, 19.375], [10.495, 1.761, 18.123], [0.376, 8.612, 23.509], [5.301, 3.363, 21.699], [6.698, 1.359, 19.454], [6.777, 10.362, 23.081], [9.44, 8.613, 21.978], [10.323, 7.082, 14.713], [1.424, 8.731, 19.24], [3.592, 6.891, 17.91], [5.301, 6.863, 21.697], [4.188, 5.113, 21.99], [2.775, 10.37, 21.504], [3.896, 5.077, 19.773], [5.264, 8.066, 16.151], [5.141, 0.764, 14.639], [7.795, 9.232, 15.295], [9.151, 3.237, 17.943], [8.146, 1.47, 14.55], [0.978, 8.588, 14.164], [6.957, 0.274, 14.956], [4.601, 8.313, 12.469], [5.061, 6.816, 13.722], [6.597, 0.82, 16.708], [10.051, 1.619, 14.098], [3.248, 6.032, 13.399], [1.395, 5.716, 12.625], [0.104, 5.191, 14.169], [4.469, 5.57, 15.977], [8.541, 7.28, 15.548], [7.864, 3.165, 19.456], [9.009, 7.211, 17.589], [2.619, 7.612, 14.67], [1.9, 5.004, 14.9]]}, "structure_after_r2SCAN": {"cell_angstrom": [10.5, 10.5, 29.0], "elements": "O O O O O O Si O Si Si Si O O O O O Si Si Si O O O O O O Si Si Si O O O Si O O O O Si O O O O Si O O O O Si Si O O Si Si O O Si O O O O O Si Si Si Si O O O Si O O O Si O O Hf O O Hf O Hf O O O Hf O Hf O O O O Hf O Hf Hf Hf Hf O O O O O O Hf O O O Hf O Hf O O O O Hf O O Hf Hf O O O Hf O O Hf O Hf O O O Hf Hf O O O Hf Hf O O O O Hf O O O O O O O Mg W Mg O O Mg Mg O W O Mg Mg O O O", "tags": "10111001101101000101001001100010000101111001000010001111001111100101010121112212222122111221211121121122211112112222121221122112211122122111222111111111111111111111", "positions_angstrom": [[8.142, 2.605, 10.165], [5.072, 6.774, 6.786], [6.07, 4.088, 9.456], [7.548, 4.487, 11.703], [0.869, 8.272, 12.114], [7.881, 7.636, 6.448], [1.552, 8.604, 6.791], [1.002, 9.48, 15.909], [4.703, 4.937, 9.767], [4.148, 9.952, 6.623], [7.448, 9.77, 11.524], [5.361, 6.3, 10.381], [2.979, 3.093, 6.693], [3.686, 2.231, 12.938], [3.766, 5.393, 8.515], [9.77, 1.144, 8.88], [4.413, 2.364, 6.924], [1.597, 0.51, 15.943], [8.202, 1.289, 9.284], [3.873, 3.959, 10.823], [1.189, 4.68, 8.275], [5.832, 3.13, 6.616], [0.302, 10.554, 13.052], [2.469, 7.542, 7.655], [9.342, 5.638, 5.727], [1.729, 7.035, 11.462], [3.921, 0.805, 13.772], [9.357, 4.074, 6.174], [6.7, 7.83, 8.64], [0.802, 9.751, 7.654], [1.196, 6.701, 9.987], [0.252, 5.694, 9.136], [4.373, 0.968, 6.076], [9.897, 6.681, 8.135], [2.63, 5.498, 6.192], [8.037, 6.74, 10.612], [3.447, 0.871, 9.077], [10.587, 3.633, 13.576], [0.608, 10.01, 10.316], [5.868, 2.449, 11.495], [9.453, 5.864, 12.767], [7.42, 2.819, 6.896], [1.883, 1.278, 8.894], [2.757, 0.784, 14.911], [0.444, 3.66, 6.086], [4.423, 2.023, 8.513], [1.805, 4.212, 6.818], [0.62, 0.262, 8.894], [6.332, 8.579, 11.155], [3.784, 10.035, 8.216], [9.432, 7.019, 6.595], [6.34, 7.835, 7.062], [3.786, 10.02, 12.894], [9.817, 4.947, 10.231], [6.611, 7.294, 10.16], [3.284, 7.331, 11.599], [8.34, 2.939, 5.488], [7.462, 1.465, 7.829], [9.738, 10.625, 17.774], [3.758, 1.094, 10.643], [4.246, 2.437, 11.444], [8.773, 5.499, 11.369], [5.801, 6.9, 15.073], [3.541, 6.37, 7.241], [8.438, 3.956, 7.572], [7.489, 0.123, 10.13], [2.795, 9.296, 5.918], [6.888, 3.418, 10.716], [5.598, 9.187, 6.498], [8.959, 9.221, 11.664], [0.24, 7.899, 6.052], [10.524, 9.627, 11.77], [8.317, 3.638, 21.329], [7.277, 6.407, 15.304], [2.644, 7.108, 19.31], [1.337, 6.983, 17.452], [8.316, 10.639, 21.33], [4.478, 1.884, 21.826], [9.557, 1.818, 19.727], [1.813, 7.133, 22.921], [8.36, 1.886, 23.286], [0.345, 7.135, 21.527], [0.344, 3.635, 21.529], [8.2, 7.284, 19.175], [3.107, 5.384, 23.297], [1.813, 3.633, 22.922], [4.204, 8.832, 19.696], [4.267, 1.909, 19.666], [0.427, 1.609, 15.828], [8.36, 5.385, 23.284], [7.067, 3.632, 22.916], [6.613, 3.873, 18.114], [9.73, 5.384, 21.814], [2.775, 3.627, 19.217], [5.264, 5.236, 17.819], [8.346, 10.692, 19.254], [0.667, 1.883, 23.342], [1.438, 3.708, 17.653], [1.571, 5.399, 19.454], [5.92, 1.882, 23.347], [6.897, 10.35, 12.888], [4.605, 10.592, 17.842], [1.813, 10.632, 22.922], [0.666, 5.384, 23.343], [3.066, 7.137, 21.34], [7.122, 9.155, 18.754], [10.519, 5.162, 17.836], [9.25, 5.552, 19.496], [5.605, 1.997, 17.951], [0.343, 10.633, 21.53], [2.015, 0.637, 17.493], [4.119, 3.505, 17.646], [5.591, 10.633, 21.534], [7.067, 7.132, 22.915], [3.108, 1.887, 23.298], [5.92, 8.882, 23.347], [2.751, 6.623, 15.986], [9.73, 1.884, 21.814], [1.711, 1.898, 19.523], [3.065, 3.638, 21.339], [8.318, 7.137, 21.329], [5.374, 8.689, 17.896], [10.195, 5.106, 15.796], [3.108, 8.886, 23.296], [4.479, 8.883, 21.824], [9.534, 8.841, 19.672], [10.731, 8.851, 17.758], [5.92, 5.383, 23.347], [8.359, 8.885, 23.284], [6.413, 6.78, 18.468], [3.049, 10.712, 19.215], [10.768, 2.01, 17.993], [0.666, 8.882, 23.344], [5.591, 3.633, 21.534], [6.974, 1.612, 19.288], [7.067, 10.632, 22.916], [9.731, 8.883, 21.814], [10.581, 7.228, 14.574], [1.711, 8.97, 19.123], [3.878, 7.156, 17.729], [5.592, 7.132, 21.532], [4.478, 5.383, 21.826], [3.065, 10.639, 21.34], [4.189, 5.353, 19.611], [5.543, 8.296, 15.95], [5.334, 0.954, 14.564], [8.089, 9.464, 15.168], [9.431, 3.49, 17.824], [8.309, 1.661, 14.305], [1.231, 8.757, 14.061], [7.164, 0.449, 14.827], [4.672, 8.454, 12.413], [5.245, 6.942, 13.554], [6.864, 1.046, 16.572], [10.241, 1.764, 13.989], [3.432, 6.115, 13.246], [1.556, 5.799, 12.509], [0.321, 5.328, 14.078], [4.735, 5.788, 15.833], [8.794, 7.516, 15.386], [8.14, 3.4, 19.311], [9.282, 7.429, 17.442], [2.865, 7.77, 14.529], [2.149, 5.167, 14.78]]}, "run_times": ["melt and quench of 2 cells with the learned potential PET-MAD, 64 runs (164 atoms): 1,999 to 5,488 s each on 4 vCPUs (AMD EPYC, Intel Xeon).", "r²SCAN relaxation, 128 runs (164 atoms): 104 to 896 s each on 16 vCPUs (AMD EPYC, Intel Xeon).", "HSE06 single point, 4 runs (164 atoms): 408 to 715 s each on 16 vCPUs (AMD EPYC, Intel Xeon)."]}